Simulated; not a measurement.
{"formula": "PbTe", "space_group": "Fm-3m", "property": "point defect", "of": {"defect": "F on Te's site"}, "method": {"name": "HSE06 supercell at one k-point, with the atoms held where r²SCAN+rVV10 left them after a search in PBEsol, and corrected for its size", "program": "VASP 6.6.1, with our DFT code for the band gap and the permittivities, our DFT code for the step to the valence-band top, and pydefect 0.10.1 for the correction", "known_error": "Twenty donors' levels were 0.13 eV from measured ones on average, but the eight deeper than 0.1 eV were 0.3 off and the worst 1.2. Any check of this hybrid's levels against measurement, here or in the notes, used r²SCAN's step from the supercell's highest filled level to the valence-band top. None was repeated with the hybrid's own step, which is used here. That step is calculated in our DFT code, and is taken to be the same in VASP."}, "notes": ["Charges from +1 to −1 were calculated, in a supercell of 54 atoms whose images lie 13.8 Å apart. There, at one mean-value k-point, away from Γ, VASP relaxed eight defect structures with PBEsol, and then, with r²SCAN+rVV10, the best at each charge that the defect held. A relaxation stops, often at its first step in the second functional, once it is predicted to gain under 4 meV more in the first or 8 meV in the second, and that gain is counted. One that runs out of steps may have up to 50 meV left. The size correction (after Kumagai and Oba) uses a static permittivity of over 200.", "Only the nearest neighbours are listed, so longer bonds may be left out.", "The remaining notes are on the crystal's structure and ground state.", "The ground state's two gaps alone don't show whether spin–orbit coupling has inverted the bands.", "Without spin–orbit coupling, the gap in r²SCAN+rVV10 of a compound of Pb, Bi or Po can be far wider than the real one, as it is in PbTe and Bi₂Te₃.", "With spin–orbit coupling a gap in r²SCAN+rVV10 is usually too narrow, unless the bands are inverted, so it needn't be nearer the real one than the gap without."], "structure": {"cell": {"a": 6.49}, "sites": [["Pb", "4a", 0, 0, 0], ["Te", "4b", 0.5, 0.5, 0.5]], "relaxed_in": "r²SCAN+rVV10", "starting_structure": "a calculated one from the Materials Project"}, "values": {"host_band_gap_eV": 1.15, "stable_charges": [1, -1], "transition_levels": [{"charges": "+1/-1", "above_valence_band_eV": 0.96, "below_conduction_band_eV": 0.19}]}, "ground_state": {"method": "r²SCAN+rVV10", "program": "our DFT code", "energy_above_hull_meV_per_atom": 0, "magnetic_order": "none"}, "notes_on_the_results": {"notes": ["VASP then ran HSE06 on two of the defect's structures and on the perfect cell, with the atoms held. Those are the states that were stable in r²SCAN or might become so, and the hybrid hasn't tested any other charge. The valence-band top is the perfect cell's highest level, moved by HSE06's own step from its k-point to the true top, and the gap of 1.1 eV is HSE06's by our DFT code. These values leave out spin–orbit coupling, which narrows the ground state's gap by 0.93 eV. The step from the perfect cell's highest filled level to the valence-band top is 0.33 eV, by two HSE06 runs in our DFT code on r²SCAN+rVV10's structures: the perfect supercell at its one k-point, and the crystal's own cell on a k-mesh. Having only one k-point shifts that level, usually downwards through the exact exchange, and counting the step from it cancels that error.", "As the Fermi level rises through the gap, the defect's charge goes from +1 to −1. (+1/−1) lies 0.96 eV above the valence-band top and 0.19 eV below the conduction-band bottom. It takes more than one electron at once (negative U), and there the charge 0 lies 0.19 eV higher by a hydrogen-like estimate.", "Counting from the valence-band top, the study from r²SCAN+rVV10's energies, in the same gap, has (+1/−1) at 0.88 eV.", "At a charge of +1, it has 3 Pb at 2.36 to 3.33 Å, where Te had 6 Pb at 3.25 Å (of which 3 Pb are now 3.69 to 4.25 Å away), and lies 1.0 Å off the site. At a charge of −1, it has 3 Pb at 2.45 to 2.57 Å, where Te had 6 Pb at 3.25 Å (of which 3 Pb are now 3.81 to 4.04 Å away), and lies 1.3 Å off the site, and one Pb atom has moved 0.9 Å towards the defect's site.", "The remaining notes are on the crystal's structure and ground state.", "The crystal's relaxation began in space group Pnma with 8 atoms in the primitive cell, and ended within 0.03 Å of the higher symmetry of space group Fm-3m."]}, "run_times": {"this_property": ["Our DFT code, r²SCAN single point, 2 runs (2 atoms): 5 s (5×5×5 k-mesh) and 5 s (8×8×8 k-mesh) on 4 vCPUs (AMD EPYC).", "Our DFT code, r²SCAN single point with band energies, 3 runs (2 atoms): from 5 s (7×7×7 k-mesh, bands at 4 k-points) to 6 s (5×5×5 k-mesh, bands at 13 k-points) on 4 vCPUs (AMD EPYC), summing to 17 s.", "Our DFT code, HSE06 single point with band energies (2 atoms, 6×6×6 k-mesh, bands at 1 k-point): 8 s on 16 vCPUs (AMD EPYC).", "Our DFT code, r²SCAN DFPT Γ-point phonons, permittivity and Born charges with their ground state (2 atoms, 7×7×7 k-mesh, 11×11×11 k-mesh for the density and further k-points of its own for the field's response): 56 s on 4 vCPUs (AMD EPYC).", "Our DFT code, r²SCAN DFPT Γ-point phonons with their ground state (2 atoms, 11×11×11 k-mesh): 16 s on 4 vCPUs (AMD EPYC).", "pydefect, finite-size charge corrections, 9 runs: 1 to 2 s each on 4 vCPUs (AMD EPYC), summing to 16 s.", "Our DFT code, HSE06 single point of the perfect supercell for the step to the valence-band top (54 atoms, 1 k-point): 47 s on 16 vCPUs (Intel Xeon).", "Our DFT code, HSE06 single point with band edges for the step to the valence-band top (2 atoms, 392 k-points): 14 s on 16 vCPUs (Intel Xeon).", "Its runs, timed or not, include those on the perfect crystal, and the semilocal search for the defect's structures."]}}